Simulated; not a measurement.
{"material": "amorphous SiO₂/largely crystalline HfO₂ with an oxide layer of 75% Zr and 25% Hg", "family": "dipole layers between amorphous silica and largely crystalline hafnia", "design": {"dopant": "Zr", "codopant": "Hg", "share": 25}, "added_cations_1e14_per_cm2": {"Hg": 1.81, "Zr": 5.44}, "method": "Learned potentials made this structure. NEP89 quenched the two films, and PET-MAD relaxed them, and then, with every mass set to 25 u, melted the middle of the stack at 5000 K, held it at 3200 K for 4.5 ps, cooled it to 1400 K in 9 ps and then to 100 K, and relaxed it. r²SCAN at 500 eV (PAW, Γ point, dipole correction) then relaxed it for up to 12 steps, towards 0.12 eV/Å. Atoms tagged 0 stayed where the potentials put them, and those tagged 2 moved as one body. The undoped stacks' and crystalline oxides' values were calculated beforehand in the DFT code, with the same PAW files. A threshold shift is the vacuum step of a blank, which is the same stack with a layer of HfO₂, less this stack's.", "check_against_measurements": "This method missed its check: for six elements, differences between mean shifts were 0.32 V off, where 0.25 was allowed and predicting no change gives 0.44. That supports a large change's direction, and not its size. The other quantities are unchecked. No measured shift was compared for Hg. No measured shift was compared for Zr.", "limits": "There is no silicon channel, gate metal or fixed charge, and the layer was put at the interface by hand. The potentials have no explicit long-range electrostatics. PET-MAD's energies favour large dipoles more than r²SCAN's do, so it probably exaggerates differences between layers. The slab's free faces can set its gap. The melt's height is fixed by an assumed volume for each oxide, which the added thickness mostly repeats.", "note": "This is one small glass. Its step scatters from glass to glass by 0.6 to 1.2 V, depending on the layer, so only the mean of many is a prediction. A state's shares are as the DFT code divides it among the atoms, and another division would give other shares.", "zero_of_the_shifts": "The blank only adds HfO₂ to HfO₂, which should shift nothing, yet its vacuum step lies 0.26 ± 0.05 V from that of the stack with no layer, for an unknown cause. So the zero of these shifts is unsure by about that much, and those from the blank were mostly more negative than the measured ones.", "threshold_shift_of_all_cells_V": {"mean": -0.465, "standard_error": 0.078, "cells": 104, "mean_from_the_stack_with_no_layer": -0.166}, "r2SCAN": {"vacuum_step_hafnia_less_silica_eV": 0.095, "slab_gap_eV": 1.462, "highest_filled_state_shares": {"Si": 0.0, "O": 0.95, "Hf": 0.05, "Zr": 0.0, "Hg": 0.0}, "lowest_empty_state_shares": {"Si": 0.02, "O": 0.47, "Hf": 0.02, "Zr": 0.02, "Hg": 0.47}, "threshold_shift_V": -2.187, "largest_force_left_eV_per_angstrom": 0.056, "dopants": {"Hg": {"effective_coordination_number": 3.45, "oxygen_bond_angstrom": 2.259, "share_of_its_oxygens_on_Si": 0.75, "share_of_its_oxygens_on_Hf": 0.38}, "Zr": {"effective_coordination_number": 5.32, "oxygen_bond_angstrom": 2.084, "share_of_its_oxygens_on_Si": 0.32, "share_of_its_oxygens_on_Hf": 0.68}}, "Si_O_Si_bridges": 42, "oxygens_on_one_Si": 12, "O_O_bonds": 0}, "structure_from_the_learned_potentials": {"cell_angstrom": [10.5, 10.5, 29.0], "elements": "Si O Si Si Si O O O O Si O O Si O O O O O Si O O Si O O Si Si O Si O Si O O O O Si O O Si O Si O O O Si Si O Si Si Si O Si O O O Si O O O O O O O O Si O O O O O Si O O O Hf Hf Hf Hf Hf Hf O Hf O Hf O O O O O Hf Hf O O O O Hf O O O Hf O O O O O Hf O O O O Hf Hf Hf Hf O O O O O O O O Hf O Hf O O O Hf O O O O Hf O O O O Hf O Hf O O Hf O O Zr O O O Zr O Zr Hg O Hg O O O O Zr O Zr O O Zr O", "tags": "1111011000111011111000110010011000100100011110010011110001100100001101111212212111112121222112222111121212112122121122111121122111221122222212221111111111111111111111", "positions_angstrom": [[10.213, 7.312, 13.001], [8.828, 6.993, 13.764], [5.931, 6.482, 10.946], [2.2, 7.094, 9.432], [8.864, 7.868, 6.352], [0.053, 0.495, 11.164], [1.293, 5.781, 9.786], [5.533, 2.681, 6.689], [7.373, 4.471, 6.049], [2.384, 2.802, 8.905], [3.319, 8.83, 13.083], [9.438, 4.382, 10.194], [7.342, 6.371, 13.653], [10.433, 10.126, 8.58], [4.046, 9.892, 10.516], [8.925, 1.926, 9.472], [8.565, 9.383, 10.026], [3.509, 1.841, 9.661], [8.269, 7.885, 9.429], [9.747, 3.645, 5.4], [7.304, 3.575, 8.493], [9.928, 2.061, 5.78], [6.868, 5.94, 12.14], [9.954, 8.681, 12.158], [4.35, 5.27, 8.809], [6.373, 3.944, 7.2], [2.339, 7.984, 10.768], [0.784, 9.171, 7.568], [3.167, 4.187, 8.69], [10.306, 5.736, 10.459], [10.15, 2.824, 12.431], [6.188, 0.344, 5.67], [8.029, 0.079, 7.516], [1.421, 7.861, 8.253], [0.65, 1.992, 11.451], [2.064, 2.247, 7.441], [4.922, 0.519, 8.023], [6.692, 0.97, 12.08], [10.311, 8.581, 6.431], [8.949, 4.845, 6.182], [3.718, 6.763, 8.888], [7.578, 3.719, 18.499], [10.474, 6.018, 12.032], [8.884, 3.575, 8.895], [4.646, 0.681, 9.672], [1.906, 10.106, 6.885], [2.13, 1.106, 6.308], [9.332, 9.939, 11.393], [5.07, 1.144, 6.523], [5.334, 5.141, 7.54], [3.657, 8.613, 11.51], [4.825, 7.499, 11.487], [5.968, 1.083, 10.574], [9.506, 6.988, 9.864], [7.746, 10.481, 5.91], [3.649, 1.097, 5.724], [9.071, 6.394, 5.677], [5.238, 5.201, 10.19], [7.061, 2.435, 12.694], [9.815, 1.931, 7.409], [0.899, 1.515, 5.309], [2.271, 1.046, 15.184], [9.45, 4.824, 7.739], [9.256, 0.728, 8.348], [8.181, 7.773, 7.837], [7.981, 8.925, 5.47], [5.713, 0.116, 13.085], [8.108, 0.173, 12.123], [8.751, 1.072, 5.193], [2.991, 0.053, 16.265], [6.859, 7.325, 9.933], [1.162, 2.696, 10.011], [3.918, 8.76, 18.81], [6.963, 9.176, 23.378], [3.593, 5.058, 16.432], [8.713, 6.592, 22.279], [5.21, 1.34, 22.277], [3.73, 4.712, 19.736], [5.211, 6.59, 22.28], [6.738, 8.453, 16.99], [5.261, 7.421, 18.069], [5.211, 4.082, 15.725], [6.87, 5.278, 19.678], [2.948, 0.844, 17.722], [1.71, 10.471, 23.748], [8.806, 5.869, 20.133], [10.466, 5.183, 21.8], [9.118, 8.834, 19.795], [10.462, 9.179, 23.379], [1.711, 6.59, 22.284], [10.458, 10.433, 21.795], [1.741, 1.299, 20.034], [1.698, 6.612, 20.143], [3.459, 10.428, 21.793], [10.462, 3.927, 23.381], [6.962, 2.453, 21.989], [1.709, 2.777, 23.804], [1.456, 9.381, 19.25], [8.638, 7.914, 18.127], [3.297, 5.666, 14.394], [3.376, 6.162, 18.266], [8.713, 8.028, 23.806], [9.418, 9.674, 17.477], [5.211, 10.469, 23.749], [6.872, 1.984, 19.425], [10.462, 7.709, 21.989], [8.668, 1.33, 20.161], [4.493, 10.238, 15.735], [8.709, 10.469, 23.753], [1.613, 2.641, 18.315], [8.713, 1.341, 22.278], [3.462, 9.176, 23.377], [10.184, 10.443, 19.436], [1.711, 8.03, 23.807], [5.096, 1.027, 20.048], [7.21, 1.065, 17.782], [6.963, 10.426, 21.793], [3.461, 7.703, 21.991], [5.067, 6.309, 20.18], [0.163, 4.203, 17.985], [7.926, 2.756, 15.788], [2.794, 7.551, 14.735], [10.461, 2.461, 21.986], [8.78, 0.898, 16.551], [4.316, 7.263, 16.198], [6.962, 7.703, 21.99], [8.708, 5.219, 23.75], [3.349, 0.022, 19.607], [5.477, 3.696, 19.993], [8.585, 5.92, 16.747], [5.212, 2.777, 23.803], [3.458, 5.176, 21.797], [0.211, 5.372, 19.691], [10.192, 4.282, 14.658], [6.959, 5.177, 21.795], [3.46, 2.454, 21.99], [5.209, 5.218, 23.753], [3.46, 3.925, 23.38], [8.713, 2.778, 23.806], [1.709, 1.342, 22.275], [1.841, 3.727, 16.03], [5.212, 8.028, 23.804], [6.962, 3.925, 23.378], [1.711, 5.22, 23.76], [0.034, 6.912, 18.153], [6.193, 9.25, 15.218], [10.463, 1.44, 17.875], [7.793, 10.314, 15.197], [9.942, 1.635, 14.848], [7.076, 4.456, 16.514], [7.448, 4.891, 14.364], [2.0, 7.757, 18.16], [4.631, 3.655, 13.578], [1.766, 6.47, 16.35], [3.818, 1.062, 13.104], [1.896, 1.928, 12.545], [2.254, 9.072, 16.373], [5.755, 5.431, 17.774], [1.743, 3.935, 19.92], [0.065, 5.351, 16.343], [0.89, 7.47, 14.048], [1.101, 2.6, 14.474], [7.014, 7.259, 19.091], [6.352, 7.487, 14.217], [8.599, 3.108, 13.895], [3.418, 3.61, 18.015]]}, "structure_after_r2SCAN": {"cell_angstrom": [10.5, 10.5, 29.0], "elements": "Si O Si Si Si O O O O Si O O Si O O O O O Si O O Si O O Si Si O Si O Si O O O O Si O O Si O Si O O O Si Si O Si Si Si O Si O O O Si O O O O O O O O Si O O O O O Si O O O Hf Hf Hf Hf Hf Hf O Hf O Hf O O O O O Hf Hf O O O O Hf O O O Hf O O O O O Hf O O O O Hf Hf Hf Hf O O O O O O O O Hf O Hf O O O Hf O O O O Hf O O O O Hf O Hf O O Hf O O Zr O O O Zr O Zr Hg O Hg O O O O Zr O Zr O O Zr O", "tags": "1111011000111011111000110010011000100100011110010011110001100100001101111212212111112121222112222111121212112122121122111121122111221122222212221111111111111111111111", "positions_angstrom": [[10.057, 7.462, 12.95], [8.847, 6.916, 13.891], [5.969, 6.548, 10.864], [2.183, 7.078, 9.419], [8.864, 7.868, 6.352], [0.0, 0.492, 11.169], [1.223, 5.803, 9.77], [5.533, 2.681, 6.689], [7.373, 4.471, 6.049], [2.384, 2.802, 8.905], [3.35, 8.876, 12.987], [9.363, 4.479, 10.187], [7.336, 6.412, 13.57], [10.433, 10.126, 8.58], [4.066, 9.84, 10.422], [8.946, 1.957, 9.468], [8.43, 9.562, 9.993], [3.436, 1.801, 9.673], [8.215, 8.022, 9.412], [9.747, 3.645, 5.4], [7.304, 3.575, 8.493], [9.928, 2.061, 5.78], [7.039, 6.08, 11.976], [9.469, 8.792, 12.212], [4.35, 5.27, 8.809], [6.373, 3.944, 7.2], [2.319, 7.976, 10.747], [0.784, 9.171, 7.568], [3.167, 4.187, 8.69], [10.226, 5.842, 10.433], [10.098, 2.848, 12.306], [6.188, 0.344, 5.67], [8.029, 0.079, 7.516], [1.421, 7.861, 8.253], [0.601, 2.011, 11.348], [2.064, 2.247, 7.441], [4.922, 0.519, 8.023], [6.469, 1.166, 11.992], [10.311, 8.581, 6.431], [8.949, 4.845, 6.182], [3.718, 6.763, 8.888], [7.287, 3.674, 18.24], [10.368, 6.172, 11.994], [8.879, 3.607, 8.899], [4.593, 0.67, 9.623], [1.906, 10.106, 6.885], [2.13, 1.106, 6.308], [9.134, 10.126, 11.399], [5.07, 1.144, 6.523], [5.334, 5.141, 7.54], [3.663, 8.593, 11.43], [4.798, 7.451, 11.461], [5.889, 1.172, 10.463], [9.461, 7.141, 9.873], [7.746, 10.481, 5.91], [3.649, 1.097, 5.724], [9.071, 6.394, 5.677], [5.284, 5.219, 10.169], [6.584, 2.699, 12.573], [9.815, 1.931, 7.409], [0.899, 1.515, 5.309], [2.044, 0.989, 14.907], [9.45, 4.824, 7.739], [9.256, 0.728, 8.348], [8.181, 7.773, 7.837], [7.981, 8.925, 5.47], [5.563, 0.22, 12.957], [8.011, 0.607, 12.051], [8.751, 1.072, 5.193], [2.755, 0.032, 16.038], [6.768, 7.487, 9.838], [1.101, 2.722, 9.928], [3.633, 8.751, 18.517], [6.652, 9.203, 23.075], [3.336, 4.951, 16.207], [8.402, 6.619, 21.976], [4.899, 1.368, 21.973], [3.43, 4.704, 19.482], [4.9, 6.617, 21.977], [6.497, 8.471, 16.79], [4.98, 7.405, 17.823], [4.935, 3.952, 15.457], [6.57, 5.257, 19.409], [2.646, 0.836, 17.467], [1.399, 10.498, 23.444], [8.524, 5.879, 19.758], [10.155, 5.211, 21.497], [8.844, 8.79, 19.573], [10.151, 9.206, 23.076], [1.4, 6.618, 21.98], [10.147, 10.46, 21.492], [1.434, 1.279, 19.752], [1.388, 6.616, 19.817], [3.148, 10.455, 21.489], [10.151, 3.954, 23.078], [6.652, 2.48, 21.686], [1.398, 2.804, 23.501], [1.174, 9.354, 18.981], [8.358, 7.871, 17.932], [3.216, 5.596, 13.992], [3.092, 6.145, 17.962], [8.402, 8.055, 23.503], [9.133, 9.639, 17.258], [4.9, 10.496, 23.446], [6.563, 1.925, 19.143], [10.152, 7.736, 21.686], [8.375, 1.306, 19.85], [4.272, 10.276, 15.522], [8.398, 10.497, 23.45], [1.32, 2.586, 18.096], [8.402, 1.368, 21.975], [3.151, 9.204, 23.074], [9.887, 10.416, 19.21], [1.4, 8.057, 23.504], [4.785, 1.003, 19.725], [6.912, 1.037, 17.485], [6.652, 10.454, 21.49], [3.15, 7.73, 21.688], [4.75, 6.3, 19.865], [-0.08, 4.19, 17.667], [7.659, 2.698, 15.519], [2.679, 7.541, 14.535], [10.15, 2.488, 21.683], [8.541, 0.855, 16.328], [4.161, 7.254, 15.895], [6.652, 7.73, 21.686], [8.398, 5.246, 23.447], [3.056, -0.016, 19.358], [5.161, 3.682, 19.693], [8.272, 5.85, 16.533], [4.901, 2.804, 23.5], [3.147, 5.203, 21.494], [-0.073, 5.345, 19.405], [9.889, 4.237, 14.457], [6.648, 5.204, 21.492], [3.15, 2.481, 21.686], [4.898, 5.245, 23.45], [3.149, 3.952, 23.077], [8.402, 2.805, 23.503], [1.398, 1.37, 21.972], [1.642, 3.73, 15.696], [4.901, 8.055, 23.5], [6.651, 3.952, 23.075], [1.4, 5.247, 23.456], [-0.218, 6.887, 17.785], [5.998, 9.26, 15.047], [10.187, 1.424, 17.612], [7.605, 10.282, 14.922], [9.716, 1.6, 14.631], [6.805, 4.385, 16.324], [7.206, 4.896, 14.175], [1.717, 7.746, 17.911], [4.854, 4.3, 13.258], [1.579, 6.395, 15.96], [3.581, 0.855, 13.082], [1.882, 2.004, 12.405], [2.052, 9.041, 16.119], [5.457, 5.402, 17.479], [1.437, 3.916, 19.66], [-0.23, 5.385, 16.096], [0.837, 7.793, 13.791], [0.874, 2.59, 14.255], [6.703, 7.232, 18.845], [6.3, 7.528, 14.012], [8.406, 3.046, 13.716], [3.115, 3.582, 17.748]]}, "run_times": ["melt and quench of 2 cells with the learned potential PET-MAD, 64 runs (166 atoms): 2,075 to 6,027 s each on 4 vCPUs (AMD EPYC, Intel Xeon).", "r²SCAN relaxation, 120 runs (166 atoms): 161 to 1,134 s each on 16 vCPUs (AMD EPYC, Intel Xeon).", "HSE06 single point, 3 runs (166 atoms): 475 to 554 s each on 16 vCPUs (AMD EPYC)."]}